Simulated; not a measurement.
{"formula": "Sc5PdAg4", "space_group": "P4/mmm", "property": "orbital make-up of the electronic states", "method": {"name": "r²SCAN, with Löwdin's projections of the states", "program": "our DFT code", "known_error": "In our tests on 61 crystals, our DFT code and VASP agreed within 0.05 eV on a centre and 1 point on a share nine times in ten, but another choice of orbitals often changes a share by 10 to 60% of itself, and typically moves a centre by 0.1 eV, or by 0.3 for an early metal's d and 0.7 for a metal's p."}, "notes": ["Our DFT code projects the states on free atoms' orbitals, made orthogonal by Löwdin's method, and our own script averages over energy, so counts and shares are approximate.", "A shell's centre is the mean energy of the middle 80% of its filled states, over all its element's atoms, and its marks are the means around their 10% and 90% points. Its count includes its share of the bonds, so a formally empty shell has one too.", "Energies are from the Fermi level, and states are counted down to −12 eV, or −17 for Sc 3d. A shell may have gaps between its marks, so its centre is a mean and needn't be a level. Weight in a distant band can pull a mark far out, and the centre too.", "Densities of states are of both spins, and are converged to about 5%, except beside narrow peaks and in dips. Those at the Fermi level are averaged over about 0.1 eV, so beside a steep edge they take in its tail.", "The rest of the states lies in shells that aren't named, such as most elements' outer s, or in no orbital, as between the atoms. Most metals' empty p shells aren't projected on, so their neighbours' counts and shares take in part of that weight.", "The d shell of Sc is wide enough to take in part of the neighbours' states, so its weight in the filled states and at the Fermi level can be too high."], "values": {"filled_shells": {"Sc 3d": {"electrons_per_atom": 1.8, "centre_eV": -1.87, "lower_mark_eV": -5.3, "upper_mark_eV": -0.2}, "Pd 4d": {"electrons_per_atom": 9.3, "centre_eV": -3.63, "lower_mark_eV": -4.4, "upper_mark_eV": -2.6}, "Ag 4d": {"electrons_per_atom": 9.7, "centre_eV": -5.38, "lower_mark_eV": -5.8, "upper_mark_eV": -4.7}}, "states_at_the_fermi_level_per_eV_per_atom": 0.66, "mean_states_per_eV_per_atom_in_ranges_from_the_fermi_level": {"−1.5 to 0 eV": 0.56, "−0.3 to 0 eV": 0.69, "0 to 0.3 eV": 0.75, "0 to 1.5 eV": 1.14}, "shares_at_the_fermi_level_percent": {"Sc 3d": 64, "Ag 4d": 4, "Pd 4d": 3, "the rest": 29}, "states_at_the_fermi_level_per_eV_per_atom_of_its_element": {"Sc 3d": 0.85, "Pd 4d": 0.17, "Ag 4d": 0.063}}, "structure": {"cell": {"a": 3.384, "c": 17.023}, "sites": [["Sc", "1a", 0, 0, 0], ["Sc", "2g", 0, 0, 0.203], ["Sc", "2g", 0, 0, 0.4068], ["Pd", "1d", 0.5, 0.5, 0.5], ["Ag", "2h", 0.5, 0.5, 0.1007], ["Ag", "2h", 0.5, 0.5, 0.3044]], "relaxed_in": "r²SCAN", "starting_structure": "a calculated one from the Alexandria database"}, "ground_state": {"method": "r²SCAN", "program": "our DFT code", "energy_above_hull_meV_per_atom": 2, "magnetic_order": "none"}, "notes_on_the_results": {"notes": ["Within 1.5 eV of the Fermi level the density of states, per eV and atom and averaged over about 0.1 eV, is highest (1.74) at +0.60 eV. It stays above half of that from +0.23 to +0.83 eV. Within 1.5 eV of the Fermi level it is lowest (0.26) at −1.40 eV."]}, "run_times": {"this_property": ["Our DFT code, r²SCAN single point with density of states (10 atoms, 363 k-points, 1,444-point k-mesh for the density of states): 16 s on 16 vCPUs (AMD EPYC)."]}}